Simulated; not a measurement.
{"formula": "BaGa4Se7", "space_group": "Pc", "property": "relaxed structure and ground state", "method": {"name": "BLYP", "program": "dft", "in_general": "The crystal is relaxed with density functional theory in a plane-wave PAW code, using BLYP, a GGA functional, with spin. DFT starts from a learned potential's guess (PET-MAD or PET-OMat) where that lies near the starting structure, and from the starting structure too where the guess goes far. A few collinear magnetic orders are tried wherever a moment survives, and the relaxation keeps the starting symmetry unless such an order lowers it. All this is at 0 K, for perfectly ordered crystals, without zero-point energy, spin–orbit coupling, a Hubbard U or long-range dispersion forces."}, "structure": {"cell": {"a": 7.936, "b": 6.866, "c": 15.518, "beta": 120.73}, "sites": [["Ba", "2a", 0, 0.1329, 0], ["Ga", "2a", 0.0707, 0.3674, 0.3212], ["Ga", "2a", 0.329, 0.1154, 0.827], ["Ga", "2a", 0.5443, 0.3578, 0.3015], ["Ga", "2a", 0.5642, 0.4637, 0.0429], ["Se", "2a", 0.232, 0.4387, 0.4999], ["Se", "2a", 0.2318, 0.4529, 0.7408], ["Se", "2a", 0.4437, 0.0373, 0.2226], ["Se", "2a", 0.5771, 0.1186, 0.0064], ["Se", "2a", 0.7359, 0.4705, 0.7329], ["Se", "2a", 0.7662, 0.3725, 0.4829], ["Se", "2a", 1.0093, -0.0183, 0.7873]], "relaxed_in": "BLYP", "starting_structure": "a measured one from the Crystallography Open Database", "before_relaxation": {"space_group": "Pc", "cell": {"a": 7.625, "b": 6.511, "c": 14.702, "beta": 121.24}, "sites": [["Ba", "2a", 0, 0.1465, 0], ["Ga", "2a", 0.0712, 0.3417, 0.3184], ["Ga", "2a", 0.3265, 0.1368, 0.8212], ["Ga", "2a", 0.5567, 0.3341, 0.3055], ["Ga", "2a", 0.5639, 0.4928, 0.0464], ["Se", "2a", 0.2354, 0.3901, 0.5042], ["Se", "2a", 0.2345, 0.4822, 0.7367], ["Se", "2a", 0.4666, 0.008, 0.2231], ["Se", "2a", 0.558, 0.1367, 0.0075], ["Se", "2a", 0.747, 0.4693, 0.7423], ["Se", "2a", 0.7815, 0.3494, 0.4932], ["Se", "2a", 0.9936, 0.0052, 0.7657]]}}, "values": {"volume_Å3_per_atom": 30.29, "density_g_per_cm3": 4.43, "formation_energy_eV_per_atom": -0.893, "band_gap_eV": 1.2, "least_direct_gap_eV": 1.2, "magnetic_order": "none"}, "measured": ["Measured at 93 K: a = 7.625 Å, b = 6.511 Å, c = 14.702 Å and β = 121.24° (Yao et al., Inorganic Chemistry, 2010; COD 4316718). The relaxed volume is 16.5% larger. In the measured cell, the relaxed fractional coordinates put the farthest atom 0.32 Å from its measured place."], "notes_on_the_results": {"notes": ["Relaxed BaGa₄Se₇: space group Pc, 24 atoms in the primitive cell, 30.29 Å³ per atom, 4.43 g/cm³", "Neighbours: Ba has 6 Se at 3.41 to 3.88 Å [3 more Se at 4.25 to 4.34 Å]. Ga1, Ga2, Ga3 and Ga4 have 4 Se at 2.44 to 2.59 Å [GaSe₄ tetrahedron, angles 97 to 125°]. Se1, Se3, Se4 and Se7 have 2 Ga at 2.44 to 2.46 Å (100 to 104° apart) and 1 Ba at 3.41 to 3.51 Å. Se2 and Se5 have 3 Ga at 2.52 to 2.59 Å. Se6 has 2 Ga at 2.44 and 2.49 Å (103° apart) and 2 Ba at 3.81 and 3.88 Å. The shortest Ga–Ga distance is 3.75 Å.", "Formation energy: −0.893 eV per atom, from bcc Ba (space group Im-3m), α-Ga (space group Cmce) and trigonal Se (space group P3_121).", "Magnetism: no moments survive from a start with parallel spins.", "Band gap (BLYP): 1.20 eV, direct, at Γ."]}, "run_times": {"this_calculation": ["The learned potential PET-MAD, first guess at the structure, which DFT may not use (24 atoms): 13 s on 4 vCPUs (AMD EPYC).", "BLYP single point (24 atoms, 18 k-points, spin-polarised): 70 s on 4 vCPUs (Intel Xeon).", "BLYP single point (24 atoms, 60 k-points): 20 s on 16 vCPUs (AMD EPYC).", "BLYP relaxation (24 atoms, 18 k-points, 10 steps): 25 s on 16 vCPUs (AMD EPYC).", "BLYP single point with band energies (24 atoms, 18 k-points, bands at 42 k-points): 26 s on 16 vCPUs (AMD EPYC).", "BLYP single point with band energies (24 atoms, 18 k-points, bands at 5 k-points): 1.7 min on 4 vCPUs (Intel Xeon).", "Together these used 31 vCPU-minutes."]}}